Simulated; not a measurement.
{"formula": "Rb3Sb", "space_group": "P6_3/mmc", "property": "dielectric response", "method": {"name": "r²SCAN perturbation theory for the field, and r²SCAN+rVV10 finite displacements for the vibrations, at 0 K", "program": "dft", "known_error": "In our tests against measurements, in r²SCAN, electronic permittivities of main-group and closed-shell compounds were typically 4% too high (65 crystals), and static ones under 20 were 4% off (85, mostly measured at room temperature)."}, "notes": ["In our tests on crystals that have gaps under 1.5 eV and no Pb or Bi, the electronic permittivity was up to 40% off.", "The indices and the reflectance, at normal incidence, hold well below the gap and above the vibrations, and the polarisability is by Clausius and Mossotti's relation. A single permittivity is a mean over directions, and the single index and the reflectance follow from the mean electronic permittivity. The principal indices are listed lowest first, and the birefringence is their spread.", "Tensors have x along a and y in the plane of a and b, and a Born tensor is that of the atom at its site's listed position, with a row for each direction of the field. An element's sites are numbered in the structure's order.", "The listed frequencies are harmonic, at Γ and transverse, with each degenerate set given once. Stability away from Γ wasn't calculated.", "The values leave out spin–orbit coupling."], "caution": "Some of these results are doubtful; see the notes after them.", "structure": {"cell": {"a": 6.306, "c": 11.124}, "sites": [["Rb", "2b", 0, 0, 0.25], ["Rb", "4f", "1/3", "2/3", 0.5837], ["Sb", "2c", "1/3", "2/3", 0.25]], "relaxed_in": "r²SCAN+rVV10", "starting_structure": "a calculated one from the Materials Project"}, "values": {"static_permittivity": 11.9, "electronic_permittivity": 6.18, "ionic_permittivity": 5.76, "refractive_index": 2.49, "principal_refractive_indices": [2.426, 2.426, 2.599], "birefringence": 0.173, "reflectance_below_the_gap": 0.182, "electronic_polarisability_Å3_per_formula_unit": 29.0, "static_permittivity_tensor": [[9.84, 0, 0], [0, 9.84, 0], [0, 0, 16.1]], "electronic_permittivity_tensor": [[5.89, 0, 0], [0, 5.89, 0], [0, 0, 6.75]], "born_charges_e": [{"site": "Rb1", "mean": 0.92, "tensor": [[0.94, 0, 0], [0, 0.94, 0], [0, 0, 0.88]]}, {"site": "Rb2", "mean": 0.88, "tensor": [[0.82, 0, 0], [0, 0.82, 0], [0, 0, 0.99]]}, {"site": "Sb", "mean": -2.68, "tensor": [[-2.59, 0, 0], [0, -2.59, 0], [0, 0, -2.85]]}], "infrared_active_frequencies_cm-1": [28, 60, 81, 97], "permittivity_that_each_adds": [2.1, 1.87, 1.03, 0.77], "other_optical_frequencies_cm-1": [30, 34, 39, 56, 60, 64, 82, 87, 90, 98], "highest_polar_longitudinal_frequency_cm-1": 109}, "ground_state": {"method": "r²SCAN+rVV10", "program": "dft", "energy_above_hull_meV_per_atom": 0, "magnetic_order": "none"}, "notes_on_the_results": {"notes": ["The least direct gap is only 0.56 eV in r²SCAN+rVV10, whose gaps are usually too narrow, so the electronic permittivity and the figures that grow with it may be too large. In our tests r²SCAN's ε∞ was 7% above measurement in GaAs, but 29% in Cu₂O, whose band edge has d states.", "Of the 5.76 that the ions add to the mean permittivity, 2.10 comes from the vibration at 28 cm⁻¹ (kinetic energy 85% Rb and 15% Sb), 1.87 from that at 60 cm⁻¹ (65% Rb and 35% Sb) and 1.03 from that at 81 cm⁻¹ (52% Sb and 48% Rb). The polar vibrations' mean frequency, weighted by what each adds and taken over inverse squares, is 41 cm⁻¹.", "The lowest optical vibration's kinetic energy is 85% Rb and 15% Sb, and the highest one's 66% Rb and 34% Sb.", "The structure's symmetry forbids piezoelectricity.", "The remaining notes are on the crystal's structure and ground state.", "In r²SCAN+rVV10, a gap as narrow as this crystal's is often half the real one, or less."]}, "run_times": {"this_property": ["r²SCAN+rVV10 finite-difference Γ-point phonons with their ground state, 2 runs (8 atoms): 46 s (144 k-points) and 2.3 min (600 k-points) on 16 vCPUs (AMD EPYC).", "r²SCAN DFPT permittivity and Born charges with their ground state (8 atoms, 144 k-points, further k-points of its own for the field's response): 53 s on 16 vCPUs (AMD EPYC).", "Together these used 63 vCPU-minutes."]}}